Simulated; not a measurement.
{"material": "Tl(0001) on TiC(001) (rock salt structure)", "family": "metal films on conducting carbides and nitrides", "design": {"metal": "Tl(0001)", "substrate": "TiC(001)"}, "interface": "Tl(0001) on TiC(001) (rock salt structure)", "metal_structure": "hcp", "model": "A clean film on a clean face, at 0 K. It is strained to a common cell with at least six of its atoms to a layer, and never to a smaller one or a multiple of that, even where the two lattices match, so it usually meets the face at many different sites. The work of adhesion is the work to part them, or twice the metal's surface energy if that is less. The contact angle follows from it by the Young–Dupré equation.", "method": "r²SCAN+rVV10 with PAW at 450 eV, in the DFT code. The learned potential PET-MAD searched for the face's reconstruction and the film's placing, and DFT relaxed the lowest that it found, with the ceramic's lower half held and the film's outer layers rigid. There is no dipole correction. Each material's crystal and surface energy, and an insulator's band edges, were calculated once beforehand, and aren't among this design's timed runs.", "check_against_measurements": {"summary": "The work of adhesion was compared with published wetting, mostly read at second hand (Samsonov 1980, Xiao 1996, Nicholas 1998, Frage 2002, and others). Nearly all is of liquid drops, whose works were divided by 0.78, the median ratio of the liquids' measured tensions to the calculated surface energies. Only six pairs on these crystals were scored, too few for a verdict. Changes between Ag, Cu, Co and Ni on TiN were 0.89 J/m² off, against 1.68 for predicting none. The one change of substrate was 2.7 J/m² off, against a single doubtful angle for Co on ZrN, so the least change is supported only for a change of metal. On TiN and TiC, Ag, Cu, Co and Sn came out 0.5 to 1.2 J/m² too high. Pairs that reacted in the laboratory or were disputed were left out, though some are allowed here, such as Co on TiC. The angle was not scored, and the height is unchecked. Those six are all on the rock salt structure. Two that were found later, Cu on Mo₂C and Ag on Ti₂SnC, were missed by 0.1 and 0.2 J/m². The second was calculated to wet fully, so its value is just twice silver's surface energy. The other structures are unchecked, as are films of Sb, Bi and compounds.", "properties": {"work of adhesion": {"bar": "missed, with an error in a change of 1.30 J/m² where at most 0.45 was allowed, on 4 independent changes where 8 were needed", "least_change_taken_as_resolved": "1.5 J/m²"}}}, "work_of_adhesion_J_per_m2": 0.94, "work_to_part_J_per_m2": 1.09, "work_to_part_before_sides_relax_J_per_m2": 1.23, "work_to_part_by_PET_MAD_J_per_m2": 0.88, "given_back_as_sides_relax_J_per_m2": {"film": 0.13, "ceramic": 0.01}, "contact_angle_degrees": 0, "metal_surface_energy_J_per_m2": 0.47, "ceramic_surface_energy_mean_of_both_faces_J_per_m2": 2.1, "first_layer_above_highest_ceramic_atom_angstrom": 2.56, "first_layer_to_nearest_ceramic_atom": {"Tl–C": {"least_angstrom": 2.56, "mean_angstrom": 2.66, "film_atoms": 7, "film_atoms_near_the_least": 7, "near_means_within_angstrom": 0.35}, "Tl–Ti": {"least_angstrom": 3.12, "mean_angstrom": 3.25, "film_atoms": 7, "film_atoms_near_the_least": 7, "near_means_within_angstrom": 0.35}}, "in_the_top_angstrom_of_a_cell_of_the_bare_face": "1 C and 1 Ti", "area_angstrom2": 74.7, "film_principal_strains": [0.0112, 0.0008], "angle_as_laid_between_film_shortest_in_plane_bond_and_face_shortest_repeat_degrees": 0.0, "k_mesh": [4, 2, 1], "structure_relaxed_by_PET_MAD": {"cell_angstrom": [[-6.111, 0.0, 0.0], [-3.055, -12.221, 0.0], [0.0, 0.0, 28.784]], "elements": ["C", "C", "C", "C", "C", "C", "C", "C", "Ti", "Ti", "Ti", "Ti", "Ti", "Ti", "Ti", "Ti", "C", "C", "C", "C", "C", "C", "C", "C", "Ti", "Ti", "Ti", "Ti", "Ti", "Ti", "Ti", "Ti", "C", "C", "C", "C", "C", "C", "C", "C", "Ti", "Ti", "Ti", "Ti", "Ti", "Ti", "Ti", "Ti", "C", "C", "C", "C", "C", "C", "C", "C", "Ti", "Ti", "Ti", "Ti", "Ti", "Ti", "Ti", "Ti", "Tl", "Tl", "Tl", "Tl", "Tl", "Tl", "Tl", "Tl", "Tl", "Tl", "Tl", "Tl", "Tl", "Tl", "Tl", "Tl", "Tl", "Tl", "Tl", "Tl", "Tl", "Tl", "Tl", "Tl", "Tl", "Tl", "Tl", "Tl"], "positions_angstrom": [[-4.583, -7.639, 5.5], [-4.583, -4.584, 5.5], [-4.583, -1.529, 5.5], [-7.638, -7.639, 5.5], [-1.527, -4.584, 5.5], [-1.527, -1.529, 5.5], [-4.583, -10.695, 5.5], [-7.638, -10.695, 5.5], [-6.11, -9.166, 5.599], [-6.11, -6.111, 5.599], [-6.11, -3.056, 5.599], [-3.055, -9.166, 5.599], [-3.055, -6.111, 5.599], [-3.055, -3.056, 5.599], [-3.055, -0.0, 5.599], [-6.11, -0.0, 5.599], [-6.111, -9.166, 7.687], [-6.111, -6.111, 7.687], [-6.111, -3.055, 7.687], [-3.055, -9.166, 7.687], [-3.055, -6.111, 7.687], [-3.055, -3.055, 7.687], [-3.055, 0.0, 7.687], [0.0, 0.0, 7.687], [-4.583, -7.638, 7.687], [-4.583, -4.583, 7.687], [-4.583, -1.528, 7.687], [-7.638, -7.638, 7.687], [-1.528, -4.583, 7.687], [-1.528, -1.528, 7.687], [-4.583, -10.694, 7.687], [-7.638, -10.694, 7.687], [-4.584, -7.641, 9.855], [-4.583, -4.585, 9.856], [-4.583, -1.53, 9.858], [-7.638, -7.641, 9.855], [-1.528, -4.586, 9.855], [-1.528, -1.53, 9.858], [-4.584, -10.697, 9.858], [-7.638, -10.697, 9.858], [-6.111, -9.166, 9.826], [-6.11, -6.108, 9.825], [-6.111, -3.052, 9.827], [-3.056, -9.168, 9.827], [-3.056, -6.111, 9.824], [-3.056, -3.054, 9.826], [-3.056, 0.0, 9.828], [-0.0, 0.001, 9.828], [-6.112, -9.165, 12.043], [-6.112, -6.109, 12.044], [-6.112, -3.054, 12.048], [-3.057, -9.165, 12.048], [-3.057, -6.111, 12.044], [-3.058, -3.056, 12.043], [-6.112, -12.221, 12.045], [-3.056, -12.22, 12.053], [-4.582, -7.638, 11.918], [-4.584, -4.583, 11.919], [-4.587, -1.528, 11.927], [-7.64, -7.638, 11.916], [-1.527, -4.583, 11.915], [-1.525, -1.529, 11.925], [-4.58, -10.694, 11.926], [-7.643, -10.694, 11.926], [-12.247, -15.591, 14.645], [-15.3, -14.019, 14.757], [-12.249, -12.216, 14.642], [-12.248, -19.058, 14.675], [-15.303, -17.615, 14.668], [-18.355, -22.645, 14.756], [-15.304, -21.072, 14.628], [-13.857, -14.962, 17.734], [-10.814, -13.198, 17.714], [-13.855, -11.481, 17.728], [-13.838, -18.433, 17.726], [-16.908, -16.694, 17.692], [-13.848, -21.919, 17.716], [-16.89, -20.198, 17.687], [-11.926, -15.051, 20.526], [-14.982, -13.305, 20.526], [-11.926, -11.559, 20.526], [-11.926, -18.543, 20.526], [-14.982, -16.797, 20.526], [-18.037, -22.035, 20.526], [-14.982, -20.289, 20.526], [-13.963, -15.051, 23.284], [-10.908, -13.305, 23.284], [-13.963, -11.559, 23.284], [-13.963, -18.543, 23.284], [-17.019, -16.797, 23.284], [-13.963, -22.035, 23.284], [-17.019, -20.289, 23.284]]}, "structure_relaxed_by_DFT": {"cell_angstrom": [[-6.111, 0.0, 0.0], [-3.055, -12.221, 0.0], [0.0, 0.0, 28.784]], "elements": ["C", "C", "C", "C", "C", "C", "C", "C", "Ti", "Ti", "Ti", "Ti", "Ti", "Ti", "Ti", "Ti", "C", "C", "C", "C", "C", "C", "C", "C", "Ti", "Ti", "Ti", "Ti", "Ti", "Ti", "Ti", "Ti", "C", "C", "C", "C", "C", "C", "C", "C", "Ti", "Ti", "Ti", "Ti", "Ti", "Ti", "Ti", "Ti", "C", "C", "C", "C", "C", "C", "C", "C", "Ti", "Ti", "Ti", "Ti", "Ti", "Ti", "Ti", "Ti", "Tl", "Tl", "Tl", "Tl", "Tl", "Tl", "Tl", "Tl", "Tl", "Tl", "Tl", "Tl", "Tl", "Tl", "Tl", "Tl", "Tl", "Tl", "Tl", "Tl", "Tl", "Tl", "Tl", "Tl", "Tl", "Tl", "Tl", "Tl"], "positions_angstrom": [[-4.583, -7.639, 5.5], [-4.583, -4.584, 5.5], [-4.583, -1.529, 5.5], [-7.638, -7.639, 5.5], [-1.527, -4.584, 5.5], [-1.527, -1.529, 5.5], [-4.583, -10.695, 5.5], [-7.638, -10.695, 5.5], [-6.11, -9.166, 5.599], [-6.11, -6.111, 5.599], [-6.11, -3.056, 5.599], [-3.055, -9.166, 5.599], [-3.055, -6.111, 5.599], [-3.055, -3.056, 5.599], [-3.055, -0.0, 5.599], [-6.11, -0.0, 5.599], [-6.111, -9.166, 7.687], [-6.111, -6.111, 7.687], [-6.111, -3.055, 7.687], [-3.055, -9.166, 7.687], [-3.055, -6.111, 7.687], [-3.055, -3.055, 7.687], [-3.055, 0.0, 7.687], [0.0, 0.0, 7.687], [-4.583, -7.638, 7.687], [-4.583, -4.583, 7.687], [-4.583, -1.528, 7.687], [-7.638, -7.638, 7.687], [-1.528, -4.583, 7.687], [-1.528, -1.528, 7.687], [-4.583, -10.694, 7.687], [-7.638, -10.694, 7.687], [-4.583, -7.637, 9.856], [-4.583, -4.582, 9.856], [-4.582, -1.526, 9.852], [-7.638, -7.637, 9.856], [-1.528, -4.581, 9.857], [-1.528, -1.526, 9.853], [-4.584, -10.692, 9.851], [-7.637, -10.692, 9.851], [-6.11, -9.164, 9.819], [-6.11, -6.108, 9.822], [-6.111, -3.052, 9.82], [-3.055, -9.166, 9.819], [-3.055, -6.11, 9.822], [-3.055, -3.054, 9.82], [-3.055, 0.001, 9.816], [0.0, 0.001, 9.816], [-6.112, -9.165, 12.049], [-6.11, -6.106, 12.053], [-6.11, -3.048, 12.057], [-3.056, -9.169, 12.054], [-3.055, -6.112, 12.052], [-3.055, -3.053, 12.05], [-6.112, -12.219, 12.05], [-3.056, -12.218, 12.055], [-4.581, -7.639, 11.922], [-4.584, -4.578, 11.922], [-4.587, -1.521, 11.918], [-7.639, -7.638, 11.922], [-1.525, -4.578, 11.923], [-1.523, -1.52, 11.92], [-4.58, -10.694, 11.914], [-7.64, -10.693, 11.913], [-12.201, -15.458, 14.611], [-15.256, -14.026, 14.634], [-12.212, -12.134, 14.611], [-12.19, -18.824, 14.616], [-15.251, -17.618, 14.628], [-18.302, -22.398, 14.604], [-15.257, -21.018, 14.614], [-13.939, -15.093, 17.63], [-10.88, -13.332, 17.64], [-13.953, -11.608, 17.609], [-13.948, -18.588, 17.649], [-16.996, -16.824, 17.617], [-13.94, -22.075, 17.646], [-17.003, -20.329, 17.603], [-11.882, -15.044, 20.355], [-14.938, -13.298, 20.355], [-11.882, -11.552, 20.355], [-11.882, -18.536, 20.355], [-14.938, -16.79, 20.355], [-17.993, -22.028, 20.355], [-14.938, -20.282, 20.355], [-13.919, -15.044, 23.113], [-10.864, -13.298, 23.113], [-13.919, -11.552, 23.113], [-13.919, -18.536, 23.113], [-16.975, -16.79, 23.113], [-13.919, -22.028, 23.113], [-16.975, -20.282, 23.113]]}, "work_of_adhesion_is_capped": "The calculated work to part is larger than the metal's own work of cohesion, so the work of adhesion is the latter. The work to part is the interface's, and a margin of under about 0.1 J/m² doesn't settle which would break first.", "run_times": ["search of a film's placings with PET-MAD (92 atoms): 51 s on 16 vCPUs (Intel Xeon).", "r²SCAN+rVV10 relaxation of a slab, 5 runs (28 to 92 atoms): 39 to 292 s each on 16 vCPUs (AMD EPYC, Intel Xeon)."]}